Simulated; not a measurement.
{"formula": "Li9NS3", "space_group": "Pm-3m", "property": "lattice thermal conductivity", "of": {"temperature_K": 600}, "method": {"name": "the phonons' Boltzmann equation with three-phonon, four-phonon and isotope scattering, and wave-like tunnelling between branches, on forces from r²SCAN", "program": "The DFT code, phono3py 4.13 and FourPhonon 1.3, with our own scripts for the force constants", "known_error": "In our tests near 300 K, some in PBEsol, crystals that were too anharmonic for this method or had imaginary modes came out at 0.3 to 4 times the measured value."}, "notes": ["The crystal is taken as perfectly ordered, and any mixing of its elements on one kind of site, as in a solid solution, would usually lower the conductivity, and greatly if their masses differ widely.", "An element's sites are numbered in the order in which the structure lists them.", "Wavevectors q are in the reciprocal axes of the conventional cell.", "The remaining notes are on the crystal's structure and ground state.", "The gap in r²SCAN is typically 20 to 30% too narrow, by our tests."], "caution": "Some of these results are doubtful; see the notes after them.", "values": {"conductivity_W_per_m_K": null}, "structure": {"cell": {"a": 5.484}, "sites": [["Li", "1a", 0, 0, 0], ["Li", "8g", 0.2835, 0.2835, 0.2835], ["N", "1b", 0.5, 0.5, 0.5], ["S", "3d", 0.5, 0, 0]], "relaxed_in": "r²SCAN", "starting_structure": "a calculated one from the Materials Project"}, "ground_state": {"method": "r²SCAN", "program": "dft", "energy_above_hull_meV_per_atom": 6, "magnetic_order": "none"}, "notes_on_the_results": {"notes": ["The conductivity isn't settled, since at 600 K the calculated widths of its phonons are on average 14.4% of their frequencies, and we trust this perturbation theory only up to 8%. Without four-phonon scattering, whose calculated rates are unsure once they are so high, the mean width would be 9.1%. The fitted force constants give no imaginary phonon.", "The solution itself came to 1.91 W/(m K), as a mean over directions. That and the figures below may be far off, and count as no values. In our tests, crystals that were too anharmonic mostly came out at 0.4 to 0.9 times their measured conductivities, but CuI at 4 times. The force constants were fitted to the forces in 46 randomly displaced supercells, with Born charges found by perturbation theory with r²SCAN.", "The heat capacity is 3.08 MJ/(m³ K). In displacements as large as classical thermal motion's, the cubic forces are 27% of the harmonic ones. The strongest bonds set that figure, which says little of a loosely held atom. Over all the modes, most of which carry little heat, the phonons' widths are on average 14.4% of their frequencies, and would be 9.1% without four-phonon scattering. Four-phonon collisions make 24% of the scattering of those that carry the heat.", "Half of the heat is carried by phonons below 90 cm⁻¹, and nine tenths below 337, in a spectrum that reaches 592. Half is carried by free paths of over 7.1 nm, in modes that hold 0.63% of the heat capacity. Half is carried by phonons that are faster than 4.4 km/s, and half by those that live longer than 1.3 ps. These medians follow whichever modes still carry the heat, so more scattering can raise them.", "By frequency, in steps of 50 cm⁻¹ from zero, the shares of the heat are 16, 40, 14, 10, 4, 3, 3, 4 and 1%, with 4% above 450. By branch, counted from the lowest at each wavevector, the first 6 carry 24, 21, 25, 1, 4 and 3%, and the other 33 together 23%.", "These are the 8 modes with the largest shares of the heat on this mesh of 729 wavevectors, each with its number of equivalent wavevectors, its frequency, speed and lifetime, and their joint share: branch 3 at q = (1/9, 1/9, 0), ×12, 74 cm⁻¹, 7.5 km/s, 2.5 ps, 7.7%; branch 3 at q = (1/9, 0, 0), ×6, 50 cm⁻¹, 7.3 km/s, 4.2 ps, 7.0%; branch 3 at q = (2/9, 1/9, 0), ×24, 113 cm⁻¹, 6.9 km/s, 1.1 ps, 4.2%; branch 1 at q = (1/9, 0, 0), ×6, 35 cm⁻¹, 5.2 km/s, 4.9 ps, 4.1%; branch 2 at q = (1/9, 0, 0), ×6, 35 cm⁻¹, 5.2 km/s, 4.9 ps, 4.1%; branch 1 at q = (1/9, 1/9, 0), ×12, 43 cm⁻¹, 4.3 km/s, 4.0 ps, 4.1%; branch 2 at q = (1/9, 1/9, 0), ×12, 50 cm⁻¹, 5.1 km/s, 2.7 ps, 3.9%; branch 1 at q = (2/9, 1/9, 0), ×24, 70 cm⁻¹, 4.5 km/s, 1.9 ps, 3.2%. The modes nearest Γ also stand for the longer waves that the mesh misses, so their shares, and those of the lowest frequencies, depend on the mesh. The four-phonon rates are sampled at random, so the lifetime and share of a mode that is scattered mostly that way can be far off.", "It would be 34% higher without four-phonon scattering, the same with one isotope of each element, and the same by relaxation times, which treat every collision as resisting the flow. Tunnelling between modes gives 37% of it, or 0.70 W/(m K), which is left out of the shares of the heat above. Our own correction for the longest sound waves, which phono3py's mesh samples poorly, gives 9% of the conductivity. In grains of 100 nm, whose walls scatter every phonon, it is 1.79 W/(m K), or 94% as much. That includes 0.70 W/(m K) of tunnelling, which was calculated again with the walls' scattering added to the modes' widths. Of the heat in those grains, tunnelling aside, half is carried below 97 cm⁻¹ and nine tenths below 352, and the lowest three branches carry 67%. Tunnelling isn't calculated again for the mean values without four-phonon scattering and with one isotope of each element, but is held at 0.70 W/(m K).", "By the fitted force constants, the lowest optical mode at Γ is 172 cm⁻¹, with 50% of its kinetic energy on S and 49% on Li (45% on Li1); and the lowest mode of the waves that double the cell, at R, is 96 cm⁻¹, with 73% of its kinetic energy on S and 27% on Li (27% on Li2). A mode can be low because its atoms are heavy, so these shares needn't show which atom is held most loosely.", "At 600 K its phonons are strongly damped. Heat then also shifts their frequencies, which is left out, and can change the value by a third or more.", "A separate calculation of its harmonic spectrum, by frozen waves, found no imaginary mode at its own wavevectors."]}, "run_times": {"this_property": ["Drawing of randomly displaced supercells: 1 s on 4 vCPUs (AMD EPYC).", "r²SCAN single point, 32 runs: from 8 s (39 atoms, 6 k-points) to 16 s (65 atoms, 4 k-points) on 4 vCPUs (AMD EPYC), summing to 6.5 min.", "r²SCAN single point, 18 runs: from 4 s (52 atoms, 2×2×2 k-mesh) to 10 s (65 atoms, 12 k-points) on 16 vCPUs (AMD EPYC), summing to 2.0 min.", "r²SCAN DFPT permittivity and Born charges with their ground state (13 atoms, 5×5×5 k-mesh, further k-points of its own for the field's response): 7 s on 16 vCPUs (AMD EPYC).", "phono3py and FourPhonon, phonon Boltzmann transport with three-phonon scattering and randomly sampled four-phonon processes, after a fit of force constants to given forces (13 atoms, 729 three-phonon q-points): 99 s on 16 vCPUs (AMD EPYC).", "Together these used 86 vCPU-minutes."]}}